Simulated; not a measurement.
{"formula": "Ni2PaTeO8", "space_group": "Cmmm", "property": "plasma frequency and Fermi velocity", "method": {"name": "r²SCAN+U (U = 2.4 eV on Ni)", "program": "The DFT code and BoltzTraP2 26.3.1", "known_error": "In our tests on 28 metals, its plasma frequencies missed the measured ones by 13% in the median and were mostly too high, most of all in the magnets Fe and FeSn, at 1.7 and 2.6 times the measured."}, "notes": ["BoltzTraP2 interpolated the bands from 244 irreducible k-points. The sums over the Fermi surface are at 300 K, without spin–orbit coupling. The plasma frequency is Drude's, unscreened. All electrons are taken to have one mean free path λ, which isn't calculated. Correlations that make electrons heavier are left out.", "In reality an actinide's 5f bands are much changed by spin–orbit coupling and by correlation, which are left out, so these figures are only a rough guide wherever those bands reach the Fermi level.", "These figures depend on the U, and this method can leave a real Mott insulator metallic.", "These are the figures of the magnetic order that is given, and can change much with that order.", "The remaining notes are on the crystal's structure and ground state.", "Few compounds of Pa have been made, so a missing competing phase is likelier than usual.", "r²SCAN+U can choose the wrong magnetic order, or give one to a crystal that really has none."], "caution": "The crystal's structure or ground state is in some doubt; see the notes after the results.", "values": {"plasma_frequency_eV": 1.67, "rms_fermi_velocity_1e5_m_per_s": 2.39, "resistivity_times_mean_free_path_1e-16_ohm_m2": 46.1, "lowest_plasma_frequency_eV": 1.08, "highest_plasma_frequency_eV": 2.04, "resistivity_times_mean_free_path_along_best_axis_1e-16_ohm_m2": 32.8, "resistivity_times_mean_free_path_along_worst_axis_1e-16_ohm_m2": 96.3, "spin_polarisation_of_current_percent": 97}, "structure": {"cell": {"a": 6.439, "b": 6.448, "c": 6.714}, "sites": [["Ni", "4k", 0, 0, 0.2695], ["Pa", "2b", 0.5, 0, 0], ["Te", "2c", 0.5, 0, 0.5], ["O", "4g", 0.1873, 0, 0], ["O", "4h", 0.2051, 0, 0.5], ["O", "8n", 0, 0.3041, 0.2792]], "relaxed_in": "r²SCAN+U (U = 2.4 eV on Ni)", "starting_structure": "a calculated one from the Alexandria database"}, "ground_state": {"method": "r²SCAN+U", "program": "dft", "energy_above_hull_meV_per_atom": 128, "magnetic_order": "ferromagnetic", "kind_of_order_is_decided_in_this_method": false}, "notes_on_the_results": {"notes": ["The plasma frequency is 2.04 eV along a, 1.74 along b and 1.08 along c, with a root mean square of 1.67.", "The resistivity times λ is 32.8 × 10⁻¹⁶ Ω m² along a, 41.4 along b and 96.3 along c, with a harmonic mean of 46.1.", "The mean plasma frequency is 1.66 eV for the majority spin and 0.19 eV for the minority spin, which add in squares. In these sums the two spins have 0.18 and 0.03 states per eV and atom, with root-mean-square velocities of 2.59 and 0.69 × 10⁵ m/s. With one relaxation time, the current's spin polarisation is 97%, in favour of the majority spin.", "The remaining notes are on the crystal's structure and ground state.", "The magnetic order is undecided, since the lowest states are too close to rank with confidence.", "The ground state's Fermi level lies about 0.5 eV below a gap of about 2.1 eV, with 1 hole between them for every 12 atoms.", "The crystal comes out as a metal with its U, which suits insulators: a U favours moments, and an order of charges or orbitals that would open a gap can be missed."]}, "run_times": {"this_property": ["r²SCAN+U single point with band energies, 3 runs (12 atoms, 784 k-points, spin-polarised): from 63 s (bands at 244 k-points) to 77 s (bands at 320 k-points) on 16 vCPUs (Intel Xeon), summing to 3.4 min.", "BoltzTraP2, band interpolation and Boltzmann transport, 2 runs (12 atoms, 8 bands): 3 s (93 irreducible k-points) and 3 s (244 irreducible k-points) on 4 vCPUs (Intel Xeon).", "Together these used 55 vCPU-minutes."]}}